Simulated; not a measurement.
{"formula": "Zr2FeAl3", "space_group": "R-3m", "property": "relaxed structure and formation energy", "method": {"name": "r²SCAN", "program": "dft", "known_error": "On magnetic metals in our tests, it missed measured formation enthalpies by 0.08 eV per atom and volumes by 2% on average. Its competing phases and elements may have used any of our builds. Put on one zero, their energies agreed within 0.13 meV per atom in nine of ten, but about one magnetic run in fifty ended in another state."}, "notes": ["A learned potential took the relaxation's first steps, and DFT finished it. No distortion of lower symmetry was looked for, except any that an order of spins or orbitals brings, so the crystal may be unstable against one.", "The hull is built from a list of measured and predicted phases of these elements, in the same method. Most of those were relaxed by a learned potential and then loosely by DFT, which in a few left the potential's cell as it was.", "In our tests the cohesive energies of 22 transition metals missed by 0.4 eV per atom on average, and a compound carries its elements' errors in proportion.", "The states at the Fermi level are averaged over about 0.1 eV.", "The formation energy is relative to ω-Zr (lower in r²SCAN than its usual form), ferromagnetic bcc Fe and fcc Al.", "r²SCAN puts the magnetic metals Cr, Fe and Co too low in energy beside many of their compounds, so one that has been made can seem unstable, most of all where that element is among its competing phases. In our tests, the formation energies of CoSb, Co₂P, Zr₂Co, HfCo₂, FeGe, FeSi and Cr₃Si lay about 0.1 to 0.2 eV per atom above measured ones, but those of Pt's alloys with Cr or Fe (CrPt₃, FePt, FePt₃ and Fe₃Pt) lay about as far below.", "r²SCAN can give a metal moments that are too large, or that the real one lacks, and can choose the wrong order."], "structure": {"cell": {"a": 5.277, "c": 12.677}, "sites": [["Zr", "6c", 0, 0, 0.3733], ["Fe", "3a", 0, 0, 0], ["Al", "9d", 0.5, 0, 0.5]], "relaxed_in": "r²SCAN", "before_relaxation": {"source": "a calculated one from the Alexandria database", "space_group": "R-3m", "cell": {"a": 5.288, "c": 12.598}, "sites": [["Zr", "6c", 0, 0, 0.3724], ["Fe", "3a", 0, 0, 0], ["Al", "9d", 0.5, 0, 0.5]]}}, "values": {"formation_energy_eV_per_atom": -0.502, "energy_above_hull_meV_per_atom": 6, "cohesive_energy_eV_per_atom": 4.97, "band_gap_eV": 0.0, "states_at_fermi_level_per_eV_per_atom": 0.74, "unenhanced_sommerfeld_coefficient_mJ_per_K2_per_mol_of_atoms": 1.73, "density_g_per_cm3": 5.2, "volume_Å3_per_atom": 16.99, "magnetic_order": "ferromagnetic", "kind_of_order_is_decided_in_this_method": true, "net_moment_μB_per_formula_unit": 1.66, "dimensions_of_bonding": 3, "is_polar": false, "nearest_neighbours_Å": {"Fe–Al": 2.6, "Zr–Al": 3.03}, "neighbours": {"Zr": "9 Al (3 at 3.03 and 6 at 3.09 Å), 3 Fe at 3.09 Å and 4 Zr at 3.21 Å", "Fe": "6 Al at 2.60 Å and 6 Zr at 3.09 Å [icosahedron]", "Al": "2 Fe at 2.60 Å, 4 Al at 2.64 Å and 6 Zr (2 at 3.03 and 4 at 3.09 Å) [icosahedron]"}, "lowest_mixture_of_other_formulas": [{"formula": "ZrAl2", "space_group": "P6_3/mmc", "share_of_atoms": 0.667, "formation_energy_eV_per_atom": -0.607, "structure_is_from": "the Materials Project"}, {"formula": "Zr2Fe3Al", "space_group": "P6_3/mmc", "share_of_atoms": 0.333, "formation_energy_eV_per_atom": -0.31, "structure_is_from": "the Materials Project"}], "energy_above_that_mixture_meV_per_atom": 6}, "notes_on_the_results": {"notes": ["Another structure of this formula, one from Alexandria in space group P6_3/mmc, lies 6 meV per atom below the crystal. That structure has a formation energy of −0.508 eV per atom and 16.9 Å³ per atom, and is listed with 12 atoms in its primitive cell. On its own mesh of k-points, that structure's gap is zero in r²SCAN."]}, "run_times": {"relaxation_and_ground_state": ["The learned potential PET-OMat, first guess at the structure, which DFT may not use (6 atoms): 8 s on 4 vCPUs (AMD EPYC).", "r²SCAN single point, 8 runs: from 6 s (6 atoms, 7×7×7 k-mesh, light settings) to 20 s (6 atoms, 1,024 k-points, spin-polarised) on 4 vCPUs (AMD EPYC), summing to 91 s.", "r²SCAN single point, 5 runs (spin-polarised): from 7 s (12 atoms, 200 k-points, light settings) to 73 s (24 atoms, 256 k-points) on 16 vCPUs (AMD EPYC), summing to 2.0 min.", "r²SCAN relaxation, 3 runs (spin-polarised): from 9 s (6 atoms, 7×7×7 k-mesh, 5 steps) to 24 s (24 atoms, 98 k-points, 4 steps) on 16 vCPUs (AMD EPYC), summing to 49 s.", "r²SCAN single point with band energies (6 atoms, 1,024 k-points, bands at 247 k-points, spin-polarised): 12 s on 16 vCPUs (AMD EPYC).", "Together these used 56 vCPU-minutes."]}}